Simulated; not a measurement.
{"formula": "Sr2Cu5Al5", "space_group": "Amm2", "property": "electric field gradients and quadrupole couplings", "method": {"name": "r²SCAN", "program": "dft", "known_error": "In our tests on 74 crystals, 83 quadrupole couplings of various elements lay typically 10% from the measured ones, and within 25% four times in five, though small ones can be far off."}, "notes": ["The gradients are for atoms at rest. Vzz is the tensor's principal value of largest size. A coupling is the size of eQVzz/h, for the isotope's tabulated quadrupole moment Q (Stone, IAEA, INDC(NDS)-0833, 2021). A site's number counts its element's sites in the structure's order."], "caution": "Some of these results are doubtful; see the notes after them.", "structure": {"cell": {"a": 5.258, "b": 10.307, "c": 8.087}, "sites": [["Sr", "2a", 0, 0, 0], ["Sr", "2b", 0.5, 0, 0.3513], ["Cu", "2a", 0, 0, 0.602], ["Cu", "4d", 0, 0.1935, 0.3963], ["Cu", "4e", 0.5, 0.197, 0.9355], ["Al", "2b", 0.5, 0, 0.7647], ["Al", "8f", 0.2469, 0.2099, 0.6647]], "relaxed_in": "r²SCAN", "starting_structure": "a calculated one, made by putting other elements into a structure from the Materials Project or the Crystallography Open Database and relaxing it with the learned potential PET-OMat"}, "values": {"sites": {"Sr1": {"Vzz_1e21_V_per_m2": 3.09, "asymmetry": 0.83, "isotope": "87Sr", "quadrupole_coupling_size_MHz": 22.8, "highest_NQR_line_MHz": 3.58}, "Sr2": {"Vzz_1e21_V_per_m2": -3.85, "asymmetry": 0.8, "isotope": "87Sr", "quadrupole_coupling_size_MHz": 28.4, "highest_NQR_line_MHz": 4.47}, "Cu1": {"Vzz_1e21_V_per_m2": 1.29, "asymmetry": 0.84, "Vzz_axis": "along c", "isotope": "63Cu", "quadrupole_coupling_size_MHz": 6.87, "highest_NQR_line_MHz": 3.82}, "Cu2": {"Vzz_1e21_V_per_m2": 2.98, "asymmetry": 0.51, "Vzz_axis": "at 90° to its shortest bond (to Al)", "isotope": "63Cu", "quadrupole_coupling_size_MHz": 15.8, "highest_NQR_line_MHz": 8.26}, "Cu3": {"Vzz_1e21_V_per_m2": 1.95, "asymmetry": 0.47, "Vzz_axis": "at 76° to its shortest bond (to Al)", "isotope": "63Cu", "quadrupole_coupling_size_MHz": 10.4, "highest_NQR_line_MHz": 5.37}, "Al1": {"Vzz_1e21_V_per_m2": -1.45, "asymmetry": 0.96, "isotope": "27Al", "quadrupole_coupling_size_MHz": 5.14, "highest_NQR_line_MHz": 1.37}, "Al2": {"Vzz_1e21_V_per_m2": -1.19, "asymmetry": 0.81, "isotope": "27Al", "quadrupole_coupling_size_MHz": 4.21, "highest_NQR_line_MHz": 1.15}}}, "ground_state": {"method": "r²SCAN", "program": "dft", "energy_above_hull_meV_per_atom": 40, "magnetic_order": "none"}, "notes_on_the_results": {"notes": ["At Cu1, a coarser mesh of k-points changes the gradient by 7%.", "By Löwdin's projections, Cu1's d orbitals hold 9.73 electrons, and dxy + dx²−y² − (dxz + dyz)/2 − dz² is −0.07, with z along the axis of Vzz; Cu2's d orbitals hold 9.74 electrons, and dxy + dx²−y² − (dxz + dyz)/2 − dz² is −0.05, with z along the axis of Vzz; Cu3's d orbitals hold 9.72 electrons, and dxy + dx²−y² − (dxz + dyz)/2 − dz² is −0.04, with z along the axis of Vzz. These counts move charge from anions to cations, so they compare only between sites with like neighbours, and to about 0.03 electron. A positive imbalance makes Vzz more positive, but uneven p orbitals, which aren't counted, often outweigh it.", "At Sr1, Sr2, Al1 and Al2, a coarser mesh of k-points may change the gradient by up to a quarter, or by 0.04 × 10²¹ V/m² where it is small.", "Where the asymmetry is near 1, Vzz's sign and axis say little."]}, "run_times": {"this_property": ["r²SCAN single point with electric field gradients, 2 runs (12 atoms): 14 s (420 k-points) and 25 s (900 k-points) on 16 vCPUs (AMD EPYC).", "r²SCAN single point (12 atoms, 420 k-points): 18 s on 16 vCPUs (AMD EPYC).", "Together these used 15 vCPU-minutes."]}}